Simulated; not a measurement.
{"layers_of": "Cl", "formula": "Cl", "series": "Only the coverage changes.", "face": "hexagonal MoSi₂(10-11)", "about": "Part of a network of reactions for the thermal atomic layer deposition of MoSi2 on itself. The slab was cut from the crystal at rev-vdW-DF2's lattice (a = 4.612, c = 6.600 Å), and is 6.8 Å thick, with its lowest 45% of atoms held and Si outermost. In rev-vdW-DF2 it had the lowest surface energy, by only 0.7%, of 24 endings of 6 low-index faces that aren't polar, each in its smallest cell, at chemical potentials midway between those of the film's equilibria with its two neighbouring solids. In rev-vdW-DF2's tests of this slab with Cl, CO and an adatom, a finer k-mesh than the energies' moved an energy of adsorption by up to 0.02 eV (1.5%), a wider cell (where the site was the same) by 0.02 eV (1.3%), and more held layers by 0.03 eV (2.0%), where the percentages are of those energies' mean size. The solid MoSi2 of a cycle's reactions is the usual form, against which this one's static energy is +0.028 eV an atom in rev-vdW-DF2. The film is taken to be this form of the crystal, though it may grow in another, or be amorphous.", "method": "Plane-wave PAW DFT in our DFT code. rev-vdW-DF2 made the structures and vibrations, from starts that learned potentials proposed, and r²SCAN+rVV10, optB88-vdW and RPBE are single points on those structures. optB88-vdW is close kin to rev-vdW-DF2, so their agreement shows little. RPBE has no dispersion, so it binds large fragments too weakly, to the slab and to each other. A star marks what is adsorbed. Energies are electronic, with no zero-point energy unless they say so. PET-MAD ran with D3 dispersion. The slab is Mo18Si42, with its lowest 27 atoms held, in a cell of 1.07 nm² by 22.5 Å, with a dipole correction. Its k-mesh is 2×2 shifted for structures and 3×3 for energies, which are extrapolated from a Gaussian smearing of 0.2 eV. Each energy had a search for lower electronic states. rev-vdW-DF2's also tested for a magnet, and the other methods have spin only where it found one. Each layer is the lowest that was found with every copy whole and touching the slab, and with no atom of the slab over about 1.8 Å from its site. It has to repeat with the cell, so an order that doesn't fit is missed. Copies may not come within bonding distance, of about 1.25 single bonds, except by metal, Si or B atoms, or as bare P. Nothing here tests a layer against breaking up, or against a compound of the film.", "known_errors": ["Against 9 binding energies of H, O and small molecules on Ru, Rh and Ir, derived from measurements, the mean absolute error was 0.33 eV (29% of the mean size) in rev-vdW-DF2, 0.49 (43%) in r²SCAN+rVV10, 0.33 (29%) in optB88-vdW and 0.29 (25%) in RPBE. In rev-vdW-DF2, all of them were too strong. RPBE's error is mostly that of NH₃ and two alkanes, which it binds too weakly or not at all. In rev-vdW-DF2, 7 differences between them of over 0.2 eV (0.61 on average) were 25% off, and 100% had the right sign. So rev-vdW-DF2 missed our pass mark (0.2 eV and 25%, with differences under 50% off and 85% right in sign). Trends between faces are barely tested. No measured case had a halogen, a precursor or a large ligand, or was on Mo or a compound.", "Against the 7 densest layers seen in vacuum on Ru and Rh, the mean absolute error was 0.10 of a layer (17% of the mean size) in rev-vdW-DF2, 0.14 (23%) in r²SCAN+rVV10, 0.10 (17%) in optB88-vdW and 0.08 (14%) in RPBE. Ours end where one more molecule binds by under 30 kT, partly at assumed temperatures, and Cl's and Br's were 56% and 31% too dense in rev-vdW-DF2, though slow sticking may limit the measured ones. Against 2 measured falls of binding with coverage on Ru, the mean absolute error was 0.18 eV (41% of the mean size) in rev-vdW-DF2, 0.15 (34%) in r²SCAN+rVV10, 0.18 (40%) in optB88-vdW and 0.07 (16%) in RPBE. So rev-vdW-DF2 met our pass mark (20% in the layers, and 0.2 eV and 50% in the falls). No measured case was of a large ligand, or on Mo or a compound.", "For 42 random fragments and faces, a search twice as long from another seed differed by 0.010 eV a copy on average over 216 counts (4% of their mean change with coverage), and 0.24 at worst, where no atom of the slab had moved by over 0.8 Å. Where one had, it was 0.037 eV a copy on average over 69 counts (11% of their mean change with coverage), and 0.23 at worst.", "In 54 random cases with no spin in the narrower cells, VASP's r²SCAN+rVV10 gave the changes in a copy's mean energy with coverage within 0.011 eV of this program's on average (2.4% of their mean size), and 0.05 eV at worst."], "search": "At each count the learned potential PET-MAD began 64 to 112 relaxations, of ordered and random arrangements and of changes to the lowest. Another learned potential also ranked the lowest, with short anneals. DFT relaxed up to 4 of each count, and a lower one may exist.", "reaction": "½ Cl2(g) → Cl*", "how_to_read": "A further copy's energy is the mean for those added since the row before. Structures have z from the clean slab's highest atom. Only the last listed copy vibrates, with everything else still, and it needn't be a typical one.", "clean_face_in_rev-vdW-DF2": {"sides_Å": [[10.36, 0.0], [-1.12, 10.3]], "repeats_of_its_smallest_cell": 3, "work_function_eV": 5.07, "highest_atoms_Å": "Si 7.35 4.27 -2.24; Si 4.27 0.84 -2.24; Si 0.07 7.71 -2.24; Mo 5.42 5.99 -2.35; Mo 2.34 2.56 -2.35; Mo 8.50 9.43 -2.35; Mo 9.78 3.63 -1.65; Mo 6.70 0.19 -1.65; Mo 2.50 7.06 -1.65; Mo 5.26 3.06 -1.21; Mo 1.06 9.92 -1.21; Mo 8.34 6.49 -1.21; Si 0.32 1.28 -1.00; Si 6.47 8.15 -1.00; Si 3.40 4.71 -1.00; Si 7.66 2.41 -0.60; Si 3.46 9.27 -0.60; Si 0.38 5.84 -0.60; Si 1.50 3.45 0.00; Si 8.78 0.02 0.00; Si 4.57 6.89 0.00; Si 6.31 5.17 0.00; Si 3.23 1.74 0.00; Si 9.38 8.61 0.00"}, "layers": [{"copies": 1, "per_nm²": 0.9, "each_further_copy_eV": {"rev-vdW-DF2": -2.19, "r²SCAN+rVV10": -2.42, "optB88-vdW": -2.21, "RPBE": -1.73, "range": "0.69 eV, 32% of their mean size (0.23 eV without RPBE)", "signs": "agree"}, "in_rev-vdW-DF2": {"copies_by_their_bonds": {"Cl to 1 Mo and 1 Si": 1}, "bonds_to_the_slab_Å": {"Cl–Mo": "2.60", "Cl–Si": "2.23"}, "mean_bader_charge_e": -0.69, "work_function_eV": 4.94, "largest_move_of_a_slab_atom_Å": 0.74, "the_last_copy's_wavenumbers_cm-1": "119 171 249", "structure_Å": "Cl 7.54 5.63 1.10"}}, {"copies": 4, "per_nm²": 3.7, "each_further_copy_eV": {"rev-vdW-DF2": -1.95, "r²SCAN+rVV10": -2.14, "optB88-vdW": -1.97, "RPBE": -1.58, "range": "0.56 eV, 29% of their mean size (0.19 eV without RPBE)", "signs": "agree"}, "mean_of_all_copies_eV": {"rev-vdW-DF2": -2.01, "r²SCAN+rVV10": -2.21, "optB88-vdW": -2.03, "RPBE": -1.62}, "in_rev-vdW-DF2": {"copies_by_their_bonds": {"Cl to 1 Si": 2, "Cl to 1 Mo and 1 Si": 2}, "bonds_to_the_slab_Å": {"Cl–Mo": "2.61 to 2.63", "Cl–Si": "2.11 to 2.20"}, "to_the_nearest_other_copy_Å": "3.57 to 4.75", "mean_bader_charge_e": -0.7, "work_function_eV": 5.03, "largest_move_of_a_slab_atom_Å": 0.74, "the_last_copy_is_bonded": "Cl to 1 Si", "the_last_copy's_wavenumbers_cm-1": "69 78 308", "structure_Å": "Cl 3.77 9.60 1.69; Cl 7.55 5.49 1.11; Cl 0.29 9.09 1.12; Cl 1.58 2.86 1.86"}}, {"copies": 6, "per_nm²": 5.6, "mean_of_all_copies_eV": {"rev-vdW-DF2": -1.97, "r²SCAN+rVV10": -2.15, "optB88-vdW": -2.01, "RPBE": -1.59}, "in_rev-vdW-DF2": {"copies_by_their_bonds": {"Cl to 1 Si": 3, "Cl to 1 Mo and 1 Si": 2, "Cl to 2 Si": 1}, "bonds_to_the_slab_Å": {"Cl–Mo": "2.58", "Cl–Si": "2.09 to 2.67"}, "to_the_nearest_other_copy_Å": "3.23 to 3.60", "mean_bader_charge_e": -0.69, "work_function_eV": 5.46, "largest_move_of_a_slab_atom_Å": 1.17, "the_last_copy_is_bonded": "Cl to 1 Si", "the_last_copy's_wavenumbers_cm-1": "83 126 295", "structure_Å": "Cl 7.97 2.75 1.67; Cl 8.12 7.59 2.62; Cl 4.89 6.06 1.72; Cl 4.45 2.34 1.10; Cl 0.23 8.94 1.03; Cl 3.73 9.43 1.72"}}, {"copies": 8, "per_nm²": 7.5, "mean_of_all_copies_eV": {"rev-vdW-DF2": -1.91, "r²SCAN+rVV10": -2.07, "optB88-vdW": -1.94, "RPBE": -1.51}, "in_rev-vdW-DF2": {"copies_by_their_bonds": {"Cl to 1 Si": 4, "Cl to 2 Si": 2, "Cl to 1 Mo and 1 Si": 2}, "bonds_to_the_slab_Å": {"Cl–Mo": "2.56", "Cl–Si": "2.09 to 2.62"}, "to_the_nearest_other_copy_Å": "3.18 to 3.60", "mean_bader_charge_e": -0.68, "work_function_eV": 5.46, "largest_move_of_a_slab_atom_Å": 1.2, "the_last_copy_is_bonded": "Cl to 1 Mo and 1 Si", "the_last_copy's_wavenumbers_cm-1": "141 218 292", "structure_Å": "Cl 0.70 5.92 1.74; Cl 7.97 2.74 1.68; Cl 1.44 2.43 1.72; Cl 8.04 7.69 2.63; Cl 4.94 6.01 1.71; Cl 3.70 9.40 1.73; Cl 0.16 9.08 1.03; Cl 4.55 2.31 1.08"}}, {"copies": 10, "per_nm²": 9.4, "mean_of_all_copies_eV": {"rev-vdW-DF2": -1.77, "r²SCAN+rVV10": -1.93, "optB88-vdW": -1.8, "RPBE": -1.33}, "in_rev-vdW-DF2": {"copies_by_their_bonds": {"Cl to 1 Si": 5, "Cl to 1 Mo and 1 Si": 3, "Cl to 2 Si": 2}, "bonds_to_the_slab_Å": {"Cl–Mo": "2.51 to 2.60", "Cl–Si": "2.09 to 2.36"}, "to_the_nearest_other_copy_Å": "3.05 to 3.22", "mean_bader_charge_e": -0.69, "work_function_eV": 5.36, "largest_move_of_a_slab_atom_Å": 1.57, "the_last_copy_is_bonded": "Cl to 1 Mo and 1 Si", "the_last_copy's_wavenumbers_cm-1": "145 197 301", "structure_Å": "Cl 0.31 5.65 1.82; Cl 7.97 2.38 1.70; Cl 2.47 7.85 2.69; Cl 1.56 2.43 1.70; Cl 8.24 8.08 2.74; Cl 4.24 5.23 1.81; Cl 5.23 8.14 1.44; Cl 0.20 9.21 1.02; Cl 7.49 5.50 1.06; Cl 4.67 2.01 1.08"}}, {"copies": 12, "per_nm²": 11.2, "mean_of_all_copies_eV": {"rev-vdW-DF2": -1.64, "r²SCAN+rVV10": -1.79, "optB88-vdW": -1.67, "RPBE": -1.15}, "in_rev-vdW-DF2": {"copies_by_their_bonds": {"Cl to 1 Si": 7, "Cl to 2 Si": 2, "Cl to 1 Mo and 1 Si": 2, "Cl to 1 Mo and 2 Si": 1}, "bonds_to_the_slab_Å": {"Cl–Mo": "2.51 to 2.54", "Cl–Si": "2.08 to 2.71"}, "to_the_nearest_other_copy_Å": "2.87 to 3.22", "mean_bader_charge_e": -0.68, "work_function_eV": 5.59, "largest_move_of_a_slab_atom_Å": 1.69, "the_last_copy_is_bonded": "Cl to 1 Si", "the_last_copy's_wavenumbers_cm-1": "132 158 315", "structure_Å": "Cl 4.60 10.02 0.57; Cl 7.47 2.25 1.78; Cl 2.23 4.26 1.21; Cl 7.44 5.43 0.88; Cl 2.47 8.31 2.28; Cl 0.09 9.30 1.02; Cl 5.29 7.38 1.89; Cl 0.25 2.00 2.14; Cl 7.54 9.47 1.66; Cl -0.41 5.13 2.45; Cl 5.10 4.21 2.64; Cl 3.46 1.39 2.13"}}, {"copies": 13, "per_nm²": 12.2, "mean_of_all_copies_eV": {"rev-vdW-DF2": -1.57, "r²SCAN+rVV10": -1.72, "optB88-vdW": -1.62, "RPBE": -1.09}, "in_rev-vdW-DF2": {"copies_by_their_bonds": {"Cl to 1 Si": 7, "Cl to 1 Mo and 1 Si": 4, "Cl to 2 Si": 2}, "bonds_to_the_slab_Å": {"Cl–Mo": "2.49 to 2.59", "Cl–Si": "2.07 to 2.35"}, "to_the_nearest_other_copy_Å": "2.86 to 3.19", "mean_bader_charge_e": -0.69, "work_function_eV": 5.61, "largest_move_of_a_slab_atom_Å": 1.62, "the_last_copy_is_bonded": "Cl to 1 Si", "the_last_copy's_wavenumbers_cm-1": "174 207 315", "structure_Å": "Cl 0.21 3.27 0.76; Cl 5.13 6.51 1.44; Cl 6.12 3.87 2.85; Cl 4.92 1.69 0.97; Cl 2.63 7.96 2.58; Cl 2.39 0.91 2.72; Cl 7.94 5.30 0.90; Cl 0.05 9.13 0.91; Cl 8.32 1.69 1.53; Cl 5.48 9.58 2.32; Cl 8.26 7.86 2.67; Cl 2.85 4.24 2.57; Cl 0.45 6.07 1.55"}}, {"copies": 14, "per_nm²": 13.1, "mean_of_all_copies_eV": {"rev-vdW-DF2": -1.44, "r²SCAN+rVV10": -1.58, "optB88-vdW": -1.48, "RPBE": -0.94}, "in_rev-vdW-DF2": {"copies_by_their_bonds": {"Cl to 1 Si": 7, "Cl to 1 Mo and 1 Si": 4, "Cl to 2 Si": 2, "Cl to 1 Mo and 2 Si": 1}, "bonds_to_the_slab_Å": {"Cl–Mo": "2.46 to 2.60", "Cl–Si": "2.08 to 2.70"}, "to_the_nearest_other_copy_Å": "2.87 to 3.06", "mean_bader_charge_e": -0.68, "work_function_eV": 5.62, "largest_move_of_a_slab_atom_Å": 1.48, "the_last_copy_is_bonded": "Cl to 2 Si", "the_last_copy's_wavenumbers_cm-1": "114 185 340", "structure_Å": "Cl 3.03 6.65 0.85; Cl 0.59 8.68 0.91; Cl 8.70 7.71 2.75; Cl 7.71 5.52 0.91; Cl 8.26 2.76 1.45; Cl 3.51 9.46 1.53; Cl 5.57 7.60 2.61; Cl 5.28 4.43 2.60; Cl 9.79 0.58 2.97; Cl 2.74 0.60 3.18; Cl 4.67 2.09 0.96; Cl 6.18 10.34 0.80; Cl 0.40 5.65 1.68; Cl 1.58 2.84 1.68"}}, {"copies": 15, "per_nm²": 14.1, "mean_of_all_copies_eV": {"rev-vdW-DF2": -1.35, "r²SCAN+rVV10": -1.49, "optB88-vdW": -1.39, "RPBE": -0.82}, "in_rev-vdW-DF2": {"copies_by_their_bonds": {"Cl to 1 Si": 9, "Cl to 1 Mo and 1 Si": 6}, "bonds_to_the_slab_Å": {"Cl–Mo": "2.46 to 2.54", "Cl–Si": "2.08 to 2.17"}, "to_the_nearest_other_copy_Å": "2.83 to 3.04", "mean_bader_charge_e": -0.68, "work_function_eV": 5.7, "largest_move_of_a_slab_atom_Å": 1.12, "the_last_copy_is_bonded": "Cl to 1 Mo and 1 Si", "the_last_copy's_wavenumbers_cm-1": "212 239 328", "structure_Å": "Cl 3.16 6.76 0.73; Cl 0.62 8.89 0.86; Cl 2.46 4.10 2.84; Cl 8.68 7.78 2.65; Cl 7.90 5.46 0.86; Cl 7.81 2.59 1.48; Cl 3.61 9.46 1.48; Cl 5.54 7.54 2.84; Cl 5.61 4.35 2.65; Cl 9.75 0.67 2.84; Cl 2.53 0.91 2.65; Cl 4.82 2.03 0.86; Cl 6.24 10.19 0.73; Cl 0.53 6.02 1.48; Cl 0.08 3.32 0.73"}}], "denser_layers": "With 16 copies PET-MAD's relaxations left no such layer: one of the slab's atoms left its site (61 starts); a copy rose out of contact with the slab (2 starts); two copies came within bonding distance (1 start). DFT didn't try that count. So the last row is where the search ended, and a real layer may saturate before or after it.", "lower_structures": ["In rev-vdW-DF2, with 14 in the cell, a start in which one of the slab's atoms left its site ended 3.31 eV a cell lower, so that layer is at best metastable."], "whether_the_methods_agree_on_further_copies": {"margin_eV": 0.05, "on_each_member's_sign": {"agree": 2, "disagree": 0}, "on_each_pair's_order": {"agree": 1, "disagree": 0}}, "doubts": ["Some of these results are doubtful; see the notes after them."], "notes_on_the_results": {"doubts": ["With 6, 8, 10, 12, 13, 14, 15 in the cell, atoms of the slab move by up to 1.7 Å, which the listed structures don't show. So those energies include a lifting of atoms or a rebuilding of the face, which wasn't searched for itself. They can lie several eV a cell above the lowest, so no further copy's energy is listed between such a row and the next."]}, "run_times": ["a search for a fragment's layers with the learned potential PET-MAD (78 atoms): 2,119 s on 16 vCPUs (Intel Xeon).", "anneals by molecular dynamics, and relaxations with a learned potential, and not DFT, 9 runs (61 to 75 atoms): 77 to 143 s each on one shared H100.", "relaxations with a learned potential, and not DFT, 9 runs (61 to 75 atoms): 1 to 3 s each on one shared H100.", "rev-vdW-DF2 relaxation of a slab in our DFT code, 34 runs (60 to 75 atoms): 26 to 634 s each on 16 vCPUs (AMD EPYC, Intel Xeon).", "rev-vdW-DF2 single point on a slab in our DFT code, with a search for lower electronic states, 11 runs (60 to 75 atoms): 17 to 504 s each on 16 vCPUs (AMD EPYC, Intel Xeon).", "r²SCAN+rVV10 single point on a slab in our DFT code, with a search for lower electronic states, 10 runs (60 to 75 atoms): 54 to 179 s each on 16 vCPUs (AMD EPYC, Intel Xeon).", "optB88-vdW single point on a slab in our DFT code, with a search for lower electronic states, 10 runs (60 to 75 atoms): 18 to 101 s each on 16 vCPUs (AMD EPYC, Intel Xeon).", "RPBE single point on a slab in our DFT code, with a search for lower electronic states, 10 runs (60 to 75 atoms): 14 to 62 s each on 16 vCPUs (AMD EPYC, Intel Xeon).", "rev-vdW-DF2 force constants of an adsorbate by finite differences in our DFT code, 9 runs (61 to 75 atoms): 38 to 151 s each on 16 vCPUs (AMD EPYC, Intel Xeon)."]}